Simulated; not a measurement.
{"formula": "Zn3Al4Cr2O12", "space_group": "C2/m", "property": "relaxed structure and formation energy", "method": {"name": "r²SCAN+U (U = 1 eV on Cr)", "program": "dft", "known_error": "On oxides and halides with a U in our tests, it missed measured formation enthalpies by 0.03 eV per atom and volumes by 1% on average. Its competing phases and elements may have used any of our builds. Put on one zero, their energies agreed within 0.13 meV per atom in nine of ten, but about one magnetic run in fifty ended in another state."}, "notes": ["A learned potential took the relaxation's first steps, and DFT finished it. No distortion of lower symmetry was looked for, except any that an order of spins or orbitals brings, so the crystal may be unstable against one.", "The hull is built from a list of measured and predicted phases of these elements, in the same method. Most of those were relaxed by a learned potential and then loosely by DFT, which in a few left the potential's cell as it was.", "The energies of the metals with a U, and of O₂, F₂ and Cl₂, each have a shift that is fitted to measured formation enthalpies.", "A label such as Zn1 counts that element's sites, in the structure's order.", "The formation energy is relative to hcp Zn, fcc Al, Cr's fitted energy and O₂'s fitted energy.", "Our list of phases has no other structure of this formula, so none was compared.", "The relaxed crystal is itself among the listed phases, one from the Materials Project.", "In our tests on oxides, the gap in r²SCAN with a U missed measured ones by 0.5 eV on average, and was about as often too wide as too narrow.", "r²SCAN+U can choose the wrong magnetic order, or give one to a crystal that really has none."], "caution": "Some of these results are doubtful; see the notes after them.", "structure": {"cell": {"a": 19.147, "b": 5.739, "c": 8.178, "beta": 114.7}, "sites": [["Zn", "4i", 0.0836, 0, 0.7117], ["Zn", "4i", 0.2488, 0, 0.6237], ["Zn", "4i", 0.4167, 0, 0.0422], ["Al", "4e", 0.25, 0.25, 0], ["Al", "4i", 0.1669, 0, 0.1654], ["Al", "8j", 0.0846, 0.2493, 0.3321], ["Cr", "2a", 0, 0, 0], ["Cr", "2d", 0, 0.5, 0.5], ["Cr", "4i", 0.3328, 0, 0.3338], ["O", "4i", 0.0114, 0, 0.2527], ["O", "4i", 0.1584, 0, 0.3916], ["O", "4i", 0.176, 0, 0.9396], ["O", "4i", 0.3226, 0, 0.0816], ["O", "4i", 0.3434, 0, 0.5864], ["O", "4i", 0.4891, 0, 0.7328], ["O", "8j", 0.0838, 0.2668, 0.5636], ["O", "8j", 0.0865, 0.2248, 0.1015], ["O", "8j", 0.247, 0.2262, 0.2296]], "relaxed_in": "r²SCAN+U (U = 1 eV on Cr)", "before_relaxation": {"source": "a calculated one from the Materials Project", "space_group": "C2/m", "cell": {"a": 19.424, "b": 5.814, "c": 8.28, "beta": 114.59}, "sites": [["Zn", "4i", 0.0841, 0, 0.7125], ["Zn", "4i", 0.2493, 0, 0.6236], ["Zn", "4i", 0.4165, 0, 0.041], ["Al", "4e", 0.25, 0.25, 0], ["Al", "4i", 0.167, 0, 0.1666], ["Al", "8j", 0.0843, 0.2491, 0.3326], ["Cr", "2a", 0, 0, 0], ["Cr", "2d", 0, 0.5, 0.5], ["Cr", "4i", 0.3324, 0, 0.3332], ["O", "4i", 0.0114, 0, 0.2538], ["O", "4i", 0.158, 0, 0.3925], ["O", "4i", 0.1761, 0, 0.9403], ["O", "4i", 0.3222, 0, 0.0801], ["O", "4i", 0.3441, 0, 0.5871], ["O", "4i", 0.4891, 0, 0.7335], ["O", "8j", 0.0837, 0.2672, 0.5636], ["O", "8j", 0.0868, 0.2246, 0.1031], ["O", "8j", 0.2467, 0.226, 0.2295]]}}, "values": {"formation_energy_eV_per_atom": -2.739, "energy_above_hull_meV_per_atom": 2, "band_gap_eV": 3.69, "density_g_per_cm3": 4.88, "volume_Å3_per_atom": 9.72, "magnetic_order": "ferrimagnetic", "kind_of_order_is_decided_in_this_method": true, "net_moment_μB_per_formula_unit": 0.0, "dimensions_of_bonding": 3, "is_polar": false, "nearest_neighbours_Å": {"Al–O": 1.9, "Zn–O": 1.95, "Cr–O": 1.98}, "neighbours": {"Zn1, Zn2 and Zn3": "4 O at 1.95 to 1.97 Å [ZnO₄ tetrahedron, angles 103 to 113°]", "Al1, Al2 and Al3": "6 O at 1.90 to 1.93 Å [AlO₆ octahedron, angles 83 to 97°]", "Cr1, Cr2 and Cr3": "6 O at 1.98 to 2.00 Å [CrO₆ octahedron, angles 81 to 99°]", "O1, O4, O5, O6, O8 and O9": "2 Al at 1.91 to 1.93 Å, 1 Zn at 1.95 to 1.97 Å and 1 Cr at 1.99 to 2.00 Å", "O2 and O3": "3 Al at 1.92 to 1.93 Å and 1 Zn at 1.96 Å", "O7": "1 Al at 1.90 Å, 1 Zn at 1.95 Å and 2 Cr at 1.98 Å"}, "shortest_distances_of_other_pairs_Å": {"Al–Al": 2.86, "Al–Cr": 2.89, "Cr–Cr": 2.91, "Zn–Cr": 3.35, "Zn–Al": 3.37, "Zn–Zn": 3.51}, "lowest_mixture_of_other_formulas": [{"formula": "ZnAl2O4", "space_group": "Fd-3m", "share_of_atoms": 0.667, "formation_energy_eV_per_atom": -2.981, "structure_is_from": "the Materials Project"}, {"formula": "ZnCr2O4", "space_group": "Fd-3m", "share_of_atoms": 0.333, "formation_energy_eV_per_atom": -2.261, "structure_is_from": "the Materials Project"}], "energy_above_that_mixture_meV_per_atom": 2}, "notes_on_the_results": {"notes": ["Through its 4 O, Zn1 shares corners with 7 Al and 5 Cr. Through its 4 O, Zn2 shares corners with 9 Al and 3 Cr. Through its 4 O, Zn3 shares corners with 8 Al and 4 Cr. Through their 6 O, Al1 and Al2 each share edges with 4 Al and 2 Cr, and corners with 6 Zn. Through its 6 O, Al3 shares edges with 3 Al and 3 Cr, and corners with 6 Zn. Through its 6 O, Cr1 shares edges with 6 Al, and corners with 6 Zn. Through its 6 O, Cr2 shares edges with 4 Al and 2 Cr, and corners with 6 Zn. Through its 6 O, Cr3 shares edges with 5 Al and 1 Cr, and corners with 6 Zn.", "Its opposed Cr moments are equal, as in an antiferromagnet, and it counts as ferrimagnetic only because no symmetry relates their sites.", "Occupations of the d shells' natural orbitals, out of 1 for each spin, with U = 1 eV on Cr: Cr1, majority 0.99 × 3, 0.31 × 2 and minority 0.24 × 2, 0.09, 0.07 × 2; Cr2, majority 0.99 × 2, 0.98, 0.31 × 2 and minority 0.25, 0.24, 0.09, 0.08 × 2; Cr3, majority 0.99 × 3, 0.31 × 2 and minority 0.25, 0.24, 0.09, 0.08 × 2.", "Whether the band gap is direct is left open, since the calculated cell is nearly 3 copies of a smaller one, whose bands it folds together."]}, "run_times": {"relaxation_and_ground_state": ["The learned potential PET-OMat, first guess at the structure, which DFT may not use (42 atoms): 13 s on 4 vCPUs (AMD EPYC).", "r²SCAN+U single point, 23 runs (spin-polarised): from 8 s (42 atoms, 24 k-points, light settings) to 1.7 min (84 atoms, 60 k-points) on 16 vCPUs (AMD EPYC), summing to 9.0 min.", "r²SCAN+U single point (42 atoms, 24 k-points, light settings): 25 s on 4 vCPUs (AMD EPYC).", "r²SCAN+U relaxation, 3 runs (spin-polarised): from 16 s (42 atoms, 24 k-points, 4 steps) to 46 s (84 atoms, 18 k-points, 4 steps) on 16 vCPUs (AMD EPYC), summing to 83 s.", "r²SCAN+U single point with band energies, 2 runs (42 atoms, 120 k-points, spin-polarised): 66 s (bands at 52 k-points) and 86 s (bands at 75 k-points) on 16 vCPUs (AMD EPYC).", "Together these used 3.5 vCPU-hours."]}}